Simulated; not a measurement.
{"formula": "SrZn3Sb3", "space_group": "R-3", "property": "relaxed structure and formation energy", "method": {"name": "r²SCAN+rVV10", "program": "dft"}, "notes": ["A learned potential took the relaxation's first steps, and DFT finished it. No distortion of lower symmetry was looked for, except any that an order of spins or orbitals brings, so the crystal may be unstable against one.", "The values with spin–orbit coupling rest on a further run, with no atom moved. All the others leave it out.", "The hull is built from a list of measured and predicted phases of these elements, in the same method. Most of those were relaxed by a learned potential and then loosely by DFT, which in a few left the potential's cell as it was.", "The states at the Fermi level are averaged over about 0.1 eV.", "The formation energy is relative to fcc Sr (ferromagnetic in r²SCAN+rVV10, unlike the real metal; the moments lower that metal by about 8 meV per Sr atom), hcp Zn and rhombohedral Sb.", "Our list of phases has no other structure of this formula, so none was compared."], "structure": {"cell": {"a": 7.494, "c": 23.733}, "sites": [["Sr", "6c", 0, 0, 0.1661], ["Zn", "18f", 0.0011, 0.3463, 0.6297], ["Sb", "18f", 0.0013, 0.3202, 0.411]], "relaxed_in": "r²SCAN+rVV10", "before_relaxation": {"source": "a calculated one from the Alexandria database", "space_group": "R-3", "cell": {"a": 7.618, "c": 24.014}, "sites": [["Sr", "6c", 0, 0, 0.1659], ["Zn", "18f", 0.0013, 0.3471, 0.6292], ["Sb", "18f", 0.0016, 0.3204, 0.4112]]}}, "values": {"formation_energy_eV_per_atom": -0.368, "energy_above_hull_meV_per_atom": 71, "cohesive_energy_eV_per_atom": 2.57, "band_gap_eV": 0.0, "states_at_fermi_level_per_eV_per_atom": 0.31, "unenhanced_sommerfeld_coefficient_mJ_per_K2_per_mol_of_atoms": 0.73, "density_g_per_cm3": 5.6, "volume_Å3_per_atom": 27.48, "magnetic_order": "none", "formation_energy_with_spin_orbit_eV_per_atom": -0.372, "band_gap_with_spin_orbit_eV": 0.0, "states_at_fermi_level_with_spin_orbit_per_eV_per_atom": 0.3, "dimensions_of_bonding": 3, "is_polar": false, "nearest_neighbours_Å": {"Zn–Sb": 2.68, "Sr–Sb": 3.31}, "neighbours": {"Sr": "6 Sb at 3.31 Å [octahedron, angles 83 to 98°]", "Zn": "4 Sb (2 at 2.68, 1 at 2.69 and 1 at 2.72 Å) and 3 Zn (2 at 3.01 and 1 at 3.14 Å)", "Sb": "4 Zn (2 at 2.68, 1 at 2.69 and 1 at 2.72 Å) and 2 Sr at 3.31 Å"}, "shortest_distances_of_other_pairs_Å": {"Sr–Zn": 3.92}, "lowest_mixture_of_other_formulas": [{"formula": "SrZn2Sb2", "space_group": "P-3m1", "share_of_atoms": 0.714, "formation_energy_eV_per_atom": -0.593, "structure_is_from": "the Materials Project"}, {"formula": "ZnSb", "space_group": "Pbca", "share_of_atoms": 0.286, "formation_energy_eV_per_atom": -0.055, "structure_is_from": "the Materials Project"}], "energy_above_that_mixture_meV_per_atom": 71}, "notes_on_the_results": {"notes": ["No lower state came from starting with parallel spins."], "on_the_method": {"known_error": "On compounds with a large volume per atom in our tests, it missed measured formation enthalpies by 0.06 eV per atom and volumes by 1.7% on average. Its competing phases and elements may have used any of our builds. Put on one zero, their energies agreed within 0.13 meV per atom in nine of ten, but about one magnetic run in fifty ended in another state."}}, "run_times": {"relaxation_and_ground_state": ["The learned potential PET-MAD, first guess at the structure, which DFT may not use (14 atoms): 10 s on 4 vCPUs (AMD EPYC).", "r²SCAN+rVV10 single point (14 atoms, 25 k-points, spin-polarised): 20 s on 4 vCPUs (Intel Xeon).", "r²SCAN+rVV10 single point, 4 runs (14 atoms): from 5 s (98 k-points, spin-polarised, light settings) to 11 s (245 k-points) on 16 vCPUs, summing to 28 s.", "r²SCAN+rVV10 relaxation, 2 runs (14 atoms, 5 steps): 8 s (100 k-points) and 29 s (245 k-points) on 16 vCPUs.", "r²SCAN+rVV10 single point with band energies (14 atoms, 128 k-points, bands at 112 k-points): 13 s on 16 vCPUs (Intel Xeon).", "r²SCAN+rVV10 single point with density of states (14 atoms, 4×4×4 k-mesh, 8×8×8 k-mesh for the density of states): 24 s on 16 vCPUs (AMD EPYC).", "r²SCAN+rVV10+SOC single point with density of states (14 atoms, 4×4×4 k-mesh, 8×8×8 k-mesh for the density of states): 99 s on 16 vCPUs (Intel Xeon).", "Together these used 56 vCPU-minutes."]}}